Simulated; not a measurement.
{"material": "amorphous C₅₁H₄₉ at 2.213 g/cm³", "nominal_atomic_percent": {"C": 51.0, "H": 49.0}, "how_its_cells_were_made": "Learned potentials (NEPs) cooled 6 melts of about 151 atoms (starting temperature 4000 K) at 8.8 K/ps, at the stated density. Of several coolings of each, the amorphous one of lowest energy was annealed by the learned potential PET-MAD. The amorphous ones were 6 from NEP89. VASP, in r²SCAN+rVV10 without spin, then relaxed each glass's atoms at 0 K. Springs hindered gas molecules from forming while it was hot. The density is an input. So fast a quench leaves far more dangling bonds than a real film has, and the composition may really crystallise or unmix.", "cell": "Number 3 of 6. One cell's values scatter about the glass's.", "atoms_in_the_cell": {"C": 77, "H": 74}, "structure": {"method": "A learned potential's quench, last relaxed in r²SCAN+rVV10 by our DFT code.", "cubic_cell_side_angstrom": 9.085, "positions_angstrom": {"C": [[7.57, 4.86, 8.2], [8.16, 0.91, 7.7], [7.61, 4.18, 4.09], [4.65, 4.57, 5.11], [2.3, 6.96, 8.22], [4.04, 1.77, 7.84], [1.73, 8.48, 5.02], [7.3, 1.29, 8.86], [7.94, 1.2, 1.13], [7.29, 6.64, 1.42], [5.91, 4.77, 2.52], [1.15, 6.15, 3.99], [7.95, 7.06, 0.09], [5.13, 0.56, 1.75], [1.9, 8.84, 3.73], [5.44, 2.01, 1.81], [4.45, 8.16, 7.65], [4.02, 0.58, 4.29], [6.79, 4.53, 0.19], [2.88, 7.95, 5.78], [2.32, 3.44, 0.27], [3.21, 2.78, 7.13], [8.21, 6.07, 8.13], [3.28, 2.54, 0.82], [3.64, 4.88, 3.06], [8.82, 0.62, 5.03], [0.98, 2.8, 0.2], [0.58, 5.41, 1.7], [4.24, 2.87, 1.87], [6.53, 2.36, 2.77], [1.42, 6.01, 7.5], [1.43, 4.76, 4.01], [6.35, 3.66, 3.48], [3.85, 8.91, 2.06], [5.72, 5.91, 3.46], [8.88, 8.72, 7.81], [4.54, 4.34, 2.06], [4.16, 0.25, 0.69], [4.41, 5.63, 4.09], [3.41, 1.32, 0.04], [1.66, 4.7, 7.45], [7.61, 3.92, 7.07], [0.06, 6.47, 7.05], [8.6, 3.16, 4.35], [0.82, 3.74, 4.84], [5.54, 4.91, 6.25], [0.82, 0.18, 2.92], [4.1, 8.44, 5.06], [3.28, 6.13, 9.04], [7.81, 2.36, 2.06], [0.28, 8.38, 5.38], [2.02, 2.14, 6.46], [0.14, 6.18, 2.89], [3.89, 4.95, 8.27], [8.84, 2.3, 3.14], [6.93, 5.16, 1.47], [5.5, 8.04, 6.84], [3.0, 8.07, 7.3], [9.05, 0.92, 3.61], [5.28, 3.34, 4.52], [4.73, 5.61, 7.25], [3.08, 0.45, 3.15], [4.73, 8.17, 9.05], [3.9, 7.43, 2.07], [5.34, 8.1, 5.45], [7.91, 6.92, 2.78], [1.86, 2.66, 5.06], [5.9, 2.57, 5.66], [0.01, 8.05, 0.04], [6.2, 3.62, 6.7], [6.53, 8.01, 4.59], [1.47, 7.7, 0.21], [0.03, 7.93, 6.76], [6.68, 6.81, 3.71], [2.81, 3.99, 7.95], [4.3, 6.93, 0.7], [2.44, 4.34, 3.17]], "H": [[8.84, 1.71, 7.5], [4.11, 6.27, 6.68], [7.84, 4.75, 1.86], [2.69, 1.41, 2.82], [7.76, 0.68, 5.22], [5.0, 0.89, 3.98], [2.94, 7.04, 2.4], [0.99, 1.88, 8.73], [7.48, 0.88, 6.86], [2.52, 8.98, 7.62], [4.6, 4.41, 8.88], [2.04, 6.72, 3.8], [6.65, 8.87, 3.93], [7.41, 4.81, 4.93], [1.11, 0.47, 1.93], [2.41, 0.98, 8.88], [8.17, 3.04, 7.32], [3.65, 4.39, 5.49], [2.23, 3.45, 2.58], [5.7, 3.34, 7.61], [5.17, 6.3, 0.77], [8.25, 2.58, 5.18], [3.9, 6.47, 4.51], [2.81, 6.86, 5.62], [4.32, 4.84, 1.15], [1.57, 7.22, 1.17], [3.65, 1.32, 5.0], [6.38, 0.72, 8.8], [6.39, 7.24, 1.46], [7.93, 3.23, 1.45], [7.03, 2.31, 8.67], [0.58, 4.24, 5.75], [8.86, 5.95, 6.14], [5.42, 6.18, 7.85], [8.09, 4.87, 3.41], [4.63, 7.16, 2.79], [2.14, 1.06, 6.42], [7.15, 7.68, 8.75], [0.76, 6.43, 4.94], [0.76, 2.54, 1.21], [7.35, 8.0, 5.28], [0.19, 3.45, 8.93], [1.12, 2.31, 7.02], [6.3, 5.63, 5.92], [6.01, 9.02, 1.76], [5.84, 2.22, 0.84], [5.8, 8.23, 0.06], [5.03, 2.11, 8.09], [1.66, 1.84, 4.4], [0.72, 2.61, 2.75], [8.98, 1.11, 0.95], [8.93, 8.68, 0.87], [7.64, 0.31, 1.67], [4.18, 0.94, 7.16], [8.12, 4.38, 6.26], [3.74, 2.6, 2.79], [0.26, 5.74, 0.73], [4.53, 2.74, 4.05], [8.9, 7.7, 4.68], [6.5, 7.95, 7.23], [2.23, 4.29, 0.9], [3.84, 3.13, 6.35], [6.6, 1.57, 3.52], [6.17, 3.66, 0.15], [6.77, 2.03, 5.33], [1.65, 5.49, 1.72], [1.95, 8.65, 0.38], [2.81, 3.03, 4.74], [8.16, 7.98, 2.84], [5.25, 1.81, 6.04], [0.37, 4.35, 1.72], [0.2, 1.35, 5.66], [0.82, 4.08, 7.21], [2.66, 5.71, 0.71]]}}, "density": {"method": "It's an input.", "g_per_cm3": 2.21}, "pressure": {"method": "The static pressure at that density, in r²SCAN+rVV10 by our DFT code.", "known_error": "It was within 1.5 GPa of VASP's in 19 films. It depends on the quench, and isn't a prediction of a deposited film's stress.", "caution": "Some of these results are doubtful; see the notes after them.", "gpa": 30.1, "notes_on_the_results": {"caution": ["At this density the quenched network is strongly compressed, so the values below aren't those of a film that is free of stress."]}}, "thermal_conductivity": {"method": "Calculated by the harmonic theory of Allen and Feldman, in r²SCAN+rVV10 without spin, by our plane-wave PAW DFT code. That relaxed the cell's atoms again at its volume, to 0.003 eV/Å, and found its force constants by perturbation theory, at 500 eV and the k-point (¼, ¼, ¼). They were interpolated to 4×4×4 wavevectors. The long-ranged forces of the Born charges are left out in this cell, where the filled and empty levels at that k-point, which may be a defect's, lie within 0.5 eV, and the levels there are smeared by 0.05 eV. A mode's diffusivity sums its couplings to the others by the heat flux, and we gave that sum's delta function a Gaussian's standard deviation of 2.7 meV, which is four spacings of the lower half of the modes. The modes have Bose–Einstein statistics, and the structure is frozen at every temperature. Anharmonicity, the long free paths of sound waves, any electrons' heat and a film's interfaces are left out.", "known_error": "It failed its check, and can read far too low. For 17 films of silicon nitride, silicon and carbon at room temperature, it gave a median 0.7 of the measured value, and 0.4 to 1.0 for eight in ten. It told them apart no better than one constant does. Hydrogenated silicon came out at a third of the measured value, and a bulk diamond-like carbon at under a tenth. Three carbon films read 0.8 to 1.5 at room temperature, and 0.4 to 0.9 at 100 K.", "cautions": ["Some of these results are doubtful; see the notes after them."], "at_300_k_w_per_m_k": 1.23, "along_x_y_and_z_at_300_k_w_per_m_k": [1.23, 1.12, 1.34], "by_temperature_w_per_m_k": {"100 K": 0.382, "150 K": 0.643, "200 K": 0.871, "250 K": 1.06, "300 K": 1.23, "400 K": 1.49, "500 K": 1.68, "600 K": 1.82}, "notes_on_the_results": {"cautions": ["In this cell, halving or doubling the Gaussian changes the value at 100 K by 25%."]}}, "run_times": ["r²SCAN+rVV10 relaxation, perturbation theory and Allen–Feldman sums in our DFT code (151 atoms): 461 s on 16 vCPUs (AMD EPYC)."]}